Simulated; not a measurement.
{"formula": "CrAsO4", "space_group": "Cmmm", "property": "altermagnetism and spin splitting", "method": {"name": "r²SCAN+U (U = 1 eV on Cr)", "program": "dft", "known_error": "Its classing of a given order agreed with a second analysis for all 137 antiferromagnets in our tests, so it is as sure as the calculated order and structure."}, "notes": ["The remaining notes are on the crystal's structure and ground state.", "In our tests on oxides, the gap in r²SCAN with a U missed measured ones by 0.5 eV on average, and was about as often too wide as too narrow.", "r²SCAN+U can choose the wrong magnetic order, or give one to a crystal that really has none."], "values": {"is_altermagnet": false, "largest_spin_moment_within_a_sphere_μB": 2.35}, "structure": {"cell": {"a": 6.166, "b": 6.41, "c": 2.89}, "sites": [["Cr", "2a", 0, 0, 0], ["As", "2c", 0.5, 0, 0.5], ["O", "4h", 0.21, 0, 0.5], ["O", "4i", 0, 0.3134, 0]], "relaxed_in": "r²SCAN+U (U = 1 eV on Cr)", "starting_structure": "a calculated one from the Alexandria database"}, "ground_state": {"method": "r²SCAN+U", "program": "dft", "energy_above_hull_meV_per_atom": 22, "magnetic_order": "antiferromagnetic"}, "notes_on_the_results": {"notes": ["In the calculated order, spins are opposed in all of the Cr–Cr pairs at 2.89 Å. The real crystal's pattern can be another.", "It isn't an altermagnet, since a translation takes one spin's atoms to the other's, which makes the two spins' bands the same at every k-point. None of the orders that were searched is one.", "The remaining notes are on the crystal's structure and ground state.", "The crystal lies 22 meV per atom above another structure of this formula, one from our own calculations in space group Pbcn."]}}